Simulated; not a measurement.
{"material": "amorphous SiO₂/largely crystalline HfO₂ with an oxide layer of 50% Ta and 50% V", "family": "dipole layers between amorphous silica and largely crystalline hafnia", "design": {"dopant": "Ta", "codopant": "V", "share": 50}, "added_cations_1e14_per_cm2": {"Ta": 3.63, "V": 3.63}, "method": "Learned potentials made this structure. NEP89 quenched the two films, and PET-MAD relaxed them, and then, with every mass set to 25 u, melted the middle of the stack at 5000 K, held it at 3200 K for 4.5 ps, cooled it to 1400 K in 9 ps and then to 100 K, and relaxed it. r²SCAN at 500 eV (PAW, Γ point, dipole correction) then relaxed it for up to 12 steps, towards 0.12 eV/Å. Atoms tagged 0 stayed where the potentials put them, and those tagged 2 moved as one body. The undoped stacks' and crystalline oxides' values were calculated beforehand in the DFT code, with the same PAW files. A threshold shift is the vacuum step of a blank, which is the same stack with a layer of HfO₂, less this stack's.", "check_against_measurements": "This method missed its check: for six elements, differences between mean shifts were 0.32 V off, where 0.25 was allowed and predicting no change gives 0.44. That supports a large change's direction, and not its size. The other quantities are unchecked. No measured shift was compared for V.", "limits": "There is no silicon channel, gate metal or fixed charge, and the layer was put at the interface by hand. The potentials have no explicit long-range electrostatics. PET-MAD's energies favour large dipoles more than r²SCAN's do, so it probably exaggerates differences between layers. The slab's free faces can set its gap. The melt's height is fixed by an assumed volume for each oxide, which the added thickness mostly repeats.", "note": "This is one small glass. Its step scatters from glass to glass by 0.6 to 1.2 V, depending on the layer, so only the mean of many is a prediction. A state's shares are as the DFT code divides it among the atoms, and another division would give other shares.", "zero_of_the_shifts": "The blank only adds HfO₂ to HfO₂, which should shift nothing, yet its vacuum step lies 0.26 ± 0.05 V from that of the stack with no layer, for an unknown cause. So the zero of these shifts is unsure by about that much, and those from the blank were mostly more negative than the measured ones.", "threshold_shift_of_all_cells_V": {"mean": -0.324, "standard_error": 0.056, "cells": 124, "mean_from_the_stack_with_no_layer": -0.07}, "r2SCAN": {"vacuum_step_hafnia_less_silica_eV": 0.068, "slab_gap_eV": 1.544, "highest_filled_state_shares": {"Si": 0.0, "O": 0.95, "Hf": 0.05, "Ta": 0.0, "V": 0.0}, "lowest_empty_state_shares": {"Si": 0.0, "O": 0.25, "Hf": 0.01, "Ta": 0.03, "V": 0.7}, "threshold_shift_V": -1.472, "largest_force_left_eV_per_angstrom": 0.067, "dopants": {"Ta": {"effective_coordination_number": 5.61, "oxygen_bond_angstrom": 1.973, "share_of_its_oxygens_on_Si": 0.05, "share_of_its_oxygens_on_Hf": 0.67}, "V": {"effective_coordination_number": 3.45, "oxygen_bond_angstrom": 1.685, "share_of_its_oxygens_on_Si": 0.14, "share_of_its_oxygens_on_Hf": 0.29}}, "Si_O_Si_bridges": 46, "oxygens_on_one_Si": 4, "O_O_bonds": 0}, "structure_from_the_learned_potentials": {"cell_angstrom": [10.5, 10.5, 30.0], "elements": "Si O Si O O Si Si O Si O O O O Si O Si O O O O Si O Si O O Si Si Si O O O O Si O O Si O O O Si O O O Si O Si O O O O O O O Si Si O O O O O O O Si Si Si O Si O O Si O O O Hf O O O Hf Hf O Hf O O O O O O O O O O Hf O O O Hf O O O Hf O O O O O Hf O O O Hf O Hf O Hf Hf O Hf O O O O O Hf Hf O Hf Hf O O O Hf O Hf Hf O O Hf O O O Hf O Hf Hf Ta O O O Ta O O V V O O O V O O O O O O O O O V O Ta O Ta O", "tags": "0000110001101111111110100001111010101101010011010100110011100000000011001221112122121221222111111121221122212212212212111222111122122112212221111111111111111111111111111111", "positions_angstrom": [[4.75, 7.036, 8.703], [2.42, 5.132, 5.957], [0.911, 1.338, 6.222], [9.968, 1.146, 5.453], [8.49, 0.06, 11.884], [7.386, 5.694, 9.358], [4.015, 5.354, 6.335], [6.361, 6.863, 8.913], [9.177, 10.267, 5.886], [0.667, 6.326, 9.598], [5.944, 0.031, 12.196], [8.077, 5.046, 8.056], [0.877, 4.117, 13.144], [4.355, 0.125, 12.426], [6.802, 4.522, 10.373], [0.768, 8.3, 12.591], [3.433, 3.579, 10.158], [2.147, 7.693, 11.973], [4.485, 1.045, 9.459], [10.134, 8.437, 9.697], [1.871, 3.358, 9.594], [4.184, 5.686, 7.944], [3.106, 8.248, 10.8], [8.884, 2.545, 8.168], [4.571, 6.675, 5.547], [6.017, 2.934, 6.31], [1.333, 4.062, 6.551], [7.137, 0.807, 11.474], [4.028, 5.76, 18.728], [8.995, 4.153, 11.909], [3.74, 9.584, 11.386], [9.097, 10.41, 7.526], [10.489, 3.49, 11.965], [2.568, 8.235, 5.566], [3.879, 1.616, 11.958], [8.727, 3.839, 7.195], [10.125, 7.26, 12.073], [6.996, 1.028, 9.871], [7.56, 3.459, 6.105], [9.903, 7.038, 10.49], [10.188, 4.301, 6.558], [7.126, 2.368, 12.111], [1.618, 2.688, 5.716], [0.97, 7.788, 8.919], [2.254, 8.582, 9.454], [10.017, 0.479, 11.503], [4.386, 8.223, 7.643], [10.371, 1.889, 12.22], [6.209, 0.022, 7.562], [9.901, 0.773, 9.931], [0.701, 8.116, 7.384], [10.209, 9.089, 5.366], [2.0, 1.728, 9.949], [3.543, 1.947, 10.41], [6.171, 10.5, 5.932], [0.667, 1.459, 7.822], [8.48, 6.387, 10.297], [6.598, 4.485, 13.115], [4.184, 7.205, 10.204], [5.818, 1.536, 5.471], [7.659, 10.104, 5.356], [1.819, 3.884, 8.072], [4.148, 8.184, 6.02], [5.887, 1.155, 8.672], [1.2, 8.951, 6.08], [4.926, 4.071, 5.918], [9.696, 1.158, 8.412], [5.078, 9.391, 5.431], [0.633, 3.841, 10.511], [7.405, 3.995, 11.773], [1.77, 10.483, 6.092], [5.759, 2.565, 7.881], [1.437, 4.39, 20.99], [4.274, 2.545, 24.22], [0.274, 9.549, 22.631], [4.08, 4.277, 20.777], [9.014, 9.428, 18.979], [5.004, 9.528, 20.454], [6.94, 7.795, 23.117], [1.4, 0.804, 21.024], [4.277, 6.044, 24.218], [3.131, 0.796, 24.641], [1.768, 10.173, 15.854], [5.573, 7.793, 24.589], [1.078, 7.754, 17.239], [0.276, 6.047, 22.631], [5.524, 9.548, 22.633], [9.321, 6.662, 18.8], [0.321, 4.295, 24.586], [8.05, 2.545, 22.828], [8.052, 6.045, 22.826], [2.626, 4.266, 19.327], [6.621, 9.366, 19.189], [9.25, 7.826, 20.925], [8.984, 2.344, 18.953], [5.216, 6.103, 20.503], [9.202, 4.586, 17.42], [1.428, 2.594, 19.061], [8.38, 4.295, 24.639], [10.463, 2.513, 20.481], [5.522, 2.546, 22.632], [3.132, 7.796, 24.64], [6.746, 7.58, 21.015], [6.595, 6.416, 18.756], [0.271, 2.544, 22.628], [9.526, 2.544, 24.216], [3.13, 4.296, 24.644], [4.207, 7.741, 20.729], [5.572, 4.294, 24.589], [9.529, 9.544, 24.219], [6.436, 2.362, 18.963], [9.525, 6.044, 24.216], [0.324, 0.796, 24.588], [2.153, 4.113, 14.611], [1.689, 4.295, 23.115], [2.802, 9.546, 22.829], [2.597, 0.772, 19.318], [5.525, 6.045, 22.632], [6.647, 0.841, 20.97], [9.367, 0.734, 20.75], [6.685, 4.293, 20.762], [8.383, 0.797, 24.643], [4.276, 9.545, 24.218], [6.939, 0.795, 23.118], [1.137, 5.572, 18.757], [0.12, 9.542, 20.454], [0.116, 6.174, 20.51], [3.98, 2.544, 18.786], [2.8, 2.546, 22.83], [2.803, 6.044, 22.829], [5.216, 2.545, 20.612], [5.572, 0.797, 24.59], [1.689, 0.794, 23.114], [5.328, 5.652, 17.229], [3.909, 9.887, 18.878], [8.051, 9.546, 22.835], [1.691, 7.795, 23.115], [4.044, 0.903, 20.874], [8.382, 7.792, 24.643], [0.323, 7.796, 24.587], [6.938, 4.295, 23.115], [6.918, 0.96, 17.101], [7.846, 0.649, 19.354], [7.981, 4.053, 19.004], [7.938, 7.872, 19.515], [8.337, 3.256, 14.893], [1.285, 7.799, 20.938], [6.784, 9.067, 15.809], [5.306, 2.524, 17.249], [5.283, 6.945, 12.78], [9.541, 7.177, 15.965], [7.611, 10.413, 15.874], [7.09, 2.572, 14.218], [5.524, 6.325, 15.359], [0.823, 8.294, 14.185], [3.877, 10.412, 13.951], [2.996, 0.657, 15.315], [6.546, 4.12, 17.364], [0.511, 9.826, 12.05], [7.423, 0.84, 14.356], [9.328, 10.015, 16.142], [4.133, 4.014, 16.703], [9.429, 4.371, 20.432], [2.312, 2.14, 14.831], [3.709, 4.985, 13.773], [1.19, 5.074, 15.984], [5.289, 5.71, 13.758], [4.061, 1.071, 16.581], [10.442, 5.926, 17.18], [1.106, 10.087, 18.848], [0.217, 8.687, 15.953], [5.743, 2.664, 15.235]]}, "structure_after_r2SCAN": {"cell_angstrom": [10.5, 10.5, 30.0], "elements": "Si O Si O O Si Si O Si O O O O Si O Si O O O O Si O Si O O Si Si Si O O O O Si O O Si O O O Si O O O Si O Si O O O O O O O Si Si O O O O O O O Si Si Si O Si O O Si O O O Hf O O O Hf Hf O Hf O O O O O O O O O O Hf O O O Hf O O O Hf O O O O O Hf O O O Hf O Hf O Hf Hf O Hf O O O O O Hf Hf O Hf Hf O O O Hf O Hf Hf O O Hf O O O Hf O Hf Hf Ta O O O Ta O O V V O O O V O O O O O O O O O V O Ta O Ta O", "tags": "0000110001101111111110100001111010101101010011010100110011100000000011001221112122121221222111111121221122212212212212111222111122122112212221111111111111111111111111111111", "positions_angstrom": [[4.75, 7.036, 8.703], [2.42, 5.132, 5.957], [0.911, 1.338, 6.222], [9.968, 1.146, 5.453], [8.528, 0.071, 11.869], [7.406, 5.71, 9.362], [4.015, 5.354, 6.335], [6.361, 6.863, 8.913], [9.177, 10.267, 5.886], [0.657, 6.338, 9.603], [5.988, 0.068, 12.213], [8.077, 5.046, 8.056], [1.003, 4.083, 13.233], [4.389, 0.115, 12.374], [6.882, 4.526, 10.386], [0.793, 8.347, 12.606], [3.473, 3.573, 10.119], [2.181, 7.748, 11.994], [4.464, 1.028, 9.405], [10.146, 8.465, 9.687], [1.894, 3.384, 9.61], [4.184, 5.686, 7.944], [3.121, 8.25, 10.79], [8.884, 2.545, 8.168], [4.571, 6.675, 5.547], [6.017, 2.934, 6.31], [1.333, 4.062, 6.551], [7.179, 0.834, 11.479], [3.878, 5.685, 18.591], [9.082, 4.195, 11.973], [3.833, 9.578, 11.294], [9.097, 10.41, 7.526], [10.59, 3.524, 12.05], [2.568, 8.235, 5.566], [3.911, 1.605, 11.911], [8.727, 3.839, 7.195], [10.155, 7.304, 12.071], [6.987, 1.039, 9.873], [7.56, 3.459, 6.105], [9.912, 7.076, 10.498], [10.188, 4.301, 6.558], [7.216, 2.394, 12.084], [1.618, 2.688, 5.716], [0.97, 7.788, 8.919], [2.257, 8.578, 9.447], [10.05, 0.515, 11.504], [4.386, 8.223, 7.643], [10.412, 1.915, 12.225], [6.209, 0.022, 7.562], [9.907, 0.806, 9.932], [0.701, 8.116, 7.384], [10.209, 9.089, 5.366], [1.998, 1.748, 9.942], [3.552, 1.942, 10.374], [6.171, 10.5, 5.932], [0.667, 1.459, 7.822], [8.487, 6.438, 10.288], [6.637, 4.501, 13.101], [4.158, 7.171, 10.189], [5.818, 1.536, 5.471], [7.659, 10.104, 5.356], [1.819, 3.884, 8.072], [4.148, 8.184, 6.02], [5.887, 1.155, 8.672], [1.2, 8.951, 6.08], [4.926, 4.071, 5.918], [9.696, 1.158, 8.412], [5.078, 9.391, 5.431], [0.71, 3.889, 10.576], [7.495, 4.02, 11.792], [1.77, 10.483, 6.092], [5.759, 2.565, 7.881], [1.204, 4.38, 20.899], [4.039, 2.566, 24.126], [0.039, 9.569, 22.538], [3.855, 4.288, 20.702], [8.813, 9.465, 18.911], [4.789, 9.553, 20.352], [6.705, 7.816, 23.023], [1.178, 0.813, 20.905], [4.042, 6.064, 24.125], [2.896, 0.816, 24.548], [1.758, 10.197, 15.838], [5.338, 7.814, 24.496], [1.069, 7.725, 17.201], [0.041, 6.068, 22.538], [5.29, 9.568, 22.54], [9.216, 6.772, 18.691], [0.086, 4.316, 24.493], [7.815, 2.566, 22.734], [7.818, 6.066, 22.733], [2.423, 4.272, 19.252], [6.427, 9.382, 19.121], [9.027, 7.852, 20.86], [8.784, 2.381, 18.885], [5.016, 6.109, 20.41], [9.044, 4.656, 17.366], [1.232, 2.614, 18.963], [8.146, 4.316, 24.546], [10.262, 2.549, 20.398], [5.287, 2.567, 22.539], [2.898, 7.817, 24.547], [6.54, 7.562, 20.907], [6.459, 6.405, 18.628], [0.036, 2.565, 22.535], [9.291, 2.565, 24.122], [2.895, 4.316, 24.55], [4.009, 7.747, 20.568], [5.337, 4.315, 24.495], [9.294, 9.565, 24.126], [6.236, 2.367, 18.873], [9.29, 6.065, 24.123], [0.089, 0.817, 24.495], [2.316, 4.135, 14.742], [1.454, 4.316, 23.022], [2.568, 9.567, 22.736], [2.377, 0.787, 19.197], [5.29, 6.065, 22.538], [6.412, 0.867, 20.874], [9.156, 0.768, 20.674], [6.46, 4.309, 20.649], [8.148, 0.818, 24.55], [4.041, 9.566, 24.124], [6.704, 0.816, 23.024], [0.971, 5.59, 18.7], [-0.091, 9.567, 20.365], [-0.08, 6.211, 20.43], [3.796, 2.603, 18.603], [2.565, 2.567, 22.737], [2.568, 6.065, 22.736], [4.992, 2.561, 20.523], [5.338, 0.818, 24.497], [1.454, 0.815, 23.021], [5.182, 5.675, 17.114], [3.72, 9.921, 18.761], [7.816, 9.566, 22.742], [1.456, 7.816, 23.022], [3.805, 0.945, 20.752], [8.147, 7.813, 24.549], [0.088, 7.817, 24.494], [6.704, 4.316, 23.022], [6.837, 0.999, 17.03], [7.655, 0.673, 19.294], [7.788, 4.086, 18.932], [7.753, 7.889, 19.432], [8.282, 3.373, 14.981], [1.069, 7.831, 20.836], [6.824, 9.137, 15.654], [5.198, 2.512, 17.153], [5.355, 6.977, 12.671], [9.521, 7.24, 15.874], [7.637, 10.482, 15.825], [7.118, 2.644, 14.217], [5.518, 6.38, 15.268], [0.822, 8.37, 14.192], [3.843, 10.348, 13.865], [2.988, 0.627, 15.225], [6.366, 4.13, 17.259], [0.555, 9.86, 12.019], [7.553, 0.925, 14.313], [9.323, 10.076, 16.185], [3.98, 4.012, 16.402], [9.217, 4.426, 20.326], [2.344, 2.119, 14.764], [3.726, 5.071, 13.673], [1.138, 5.056, 15.98], [5.314, 5.758, 13.673], [4.071, 1.004, 16.476], [10.328, 5.946, 17.102], [0.893, 10.087, 18.724], [0.22, 8.74, 15.982], [5.709, 2.639, 15.145]]}, "run_times": ["melt and quench of 2 cells with the learned potential PET-MAD, 64 runs (172 atoms): 1,992 to 7,139 s each on 4 vCPUs (AMD EPYC, Intel Xeon).", "r²SCAN relaxation, 128 runs (172 atoms): 123 to 1,000 s each on 16 vCPUs (AMD EPYC, Intel Xeon).", "HSE06 single point, 4 runs (172 atoms): 624 to 1,039 s each on 16 vCPUs (AMD EPYC, Intel Xeon)."]}